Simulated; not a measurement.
{"formula": "Ba4Sr2Ca3", "space_group": "C2/m", "property": "plasma frequency and Fermi velocity", "method": {"name": "r²SCAN", "program": "The DFT code and BoltzTraP2 26.3.1", "known_error": "In our tests on 28 metals, its plasma frequencies missed the measured ones by 13% in the median and were mostly too high, most of all in the magnets Fe and FeSn, at 1.7 and 2.6 times the measured."}, "notes": ["BoltzTraP2 interpolated the bands from 2360 irreducible k-points. The sums over the Fermi surface are at 300 K, without spin–orbit coupling. The plasma frequency is Drude's, unscreened. All electrons are taken to have one mean free path λ, which isn't calculated. Correlations that make electrons heavier are left out.", "These are the figures of the magnetic order that is given, and can change much with that order."], "caution": "The crystal's structure or ground state is in some doubt; see the notes after the results.", "values": {"plasma_frequency_eV": 1.2, "rms_fermi_velocity_1e5_m_per_s": 2.27, "resistivity_times_mean_free_path_1e-16_ohm_m2": 85.6, "lowest_plasma_frequency_eV": 0.99, "highest_plasma_frequency_eV": 1.45, "resistivity_times_mean_free_path_along_best_axis_1e-16_ohm_m2": 60.8, "resistivity_times_mean_free_path_along_worst_axis_1e-16_ohm_m2": 120}, "structure": {"cell": {"a": 20.891, "b": 4.67, "c": 10.857, "beta": 107.84}, "sites": [["Ba", "4i", 0.2146, 0, 0.3247], ["Ba", "4i", 0.4596, 0, 0.6693], ["Sr", "4i", 0.3395, 0, 0.0192], ["Ca", "2a", 0, 0, 0], ["Ca", "4i", 0.1234, 0, 0.6639]], "relaxed_in": "r²SCAN", "starting_structure": "a calculated one from the Alexandria database"}, "ground_state": {"method": "r²SCAN", "program": "dft", "energy_above_hull_meV_per_atom": 13, "magnetic_order": "ferromagnetic", "kind_of_order_is_decided_in_this_method": false}, "notes_on_the_results": {"notes": ["The plasma frequency is 1.45 eV at 4° from the normal to the ab plane, 1.12 along b and 0.99 at 4° from a, with a root mean square of 1.20.", "The resistivity times λ is 60.8 × 10⁻¹⁶ Ω m² at 2° from the normal to the ab plane, 97.1 along b and 120 at 2° from a, with a harmonic mean of 85.6.", "The mean plasma frequency is 0.78 eV for the majority spin and 0.92 eV for the minority spin, which add in squares. In these sums the two spins have 0.16 and 0.44 states per eV and atom, with root-mean-square velocities of 2.89 and 2.01 × 10⁵ m/s. With one relaxation time, the current's spin polarisation is 16%, in favour of the minority spin.", "The remaining notes are on the crystal's structure and ground state.", "The magnetic order is undecided, since a rougher run with opposed spins, which are slight within the atomic spheres, ended near or below parallel spins and wasn't followed up. DFT often gives a metal weak moments that the real one lacks, so this one's may not be real."]}, "run_times": {"this_property": ["r²SCAN single point with band energies, 10 runs (9 atoms, 192 k-points, spin-polarised): from 55 s (bands at 50 k-points) to 2.6 min (bands at 1,180 k-points) on 16 vCPUs (AMD EPYC), summing to 18 min.", "BoltzTraP2, band interpolation and Boltzmann transport, 5 runs (9 atoms): from 3 s (18 bands, 50 irreducible k-points) to 20 s (20 bands, 2,360 irreducible k-points) on 4 vCPUs (AMD EPYC), summing to 35 s.", "Together these used 5.0 vCPU-hours."]}}